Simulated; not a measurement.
{"formula": "AlF3", "space_group": "R-3c", "property": "a dopant's or impurity's charge states, levels and formation energy", "of": {"defect": "Si on Al's site"}, "series": ["Guests on Al's site in AlF3 (R-3c)", "Si on Al's site in different crystals"], "results": {"r²SCAN": {"method": {"name": "r²SCAN supercell at one k-point, searched from several starting structures in PBEsol, corrected for its size, and set against HSE06's band edges, with the energies of the states that are stable or nearly so from a larger supercell of 152 atoms", "program": "VASP 6.6.1 for the supercells and the alignment of the band edges, and our DFT code for the host's permittivities, gap in HSE06 and competing phases, with our own scripts for the search, the relaxations and the size correction", "known_error": "As it's run here, 16 levels of single donors were 0.12 eV from measured ones on average, or 39% of their mean depth. It gave no value for 4 more, which may be the harder ones. The tests of the method as it's run here weren't blind: the calculation, and our rules for which values count, were refined after results on those cases had been seen, though nothing was fitted to them. With earlier builds and no larger supercell, a blind test missed our pass mark on 20 donors, whose depths were 0.15 eV from measured ones on average (75% of the mean depth). Formation energies were checked only for 8 interstitial 3d metals in Si, and were 0.43 eV (16%) from measured ones on average, and mostly too low.", "formation_energies": "They are VASP's, all lowered by 0.21 eV, which is our DFT code's difference from it on single points at a charge of +1, each with its own elements. That is because VASP's PAW files here are lighter."}, "values": {"host_band_gap_in_HSE06_eV": 10.52, "stable_charges": [1, -1], "transition_levels": [{"charges": "+1/-1", "above_valence_band_eV": 8.8, "below_conduction_band_eV": 1.72}], "formation_energy_with_fermi_level_at_valence_band_top_eV": {"+1": -5.58, "0": 3.82, "-1": 12.01}, "formation_energy_with_fermi_level_in_mid_gap_eV": -0.32, "growth_for_these_energies": {"favours_the_defect": "most", "chemical_potentials_from_elements_at_0_K_eV": {"Si": 0.0, "Al": -2.8}, "in_equilibrium_with": ["elemental Si", "solid SiF₄ from the Materials Project"]}}, "bader_charges": {"method": "Bader's partition of r²SCAN's density in our DFT code, on VASP's structures and spins, in units of e. They are usually much smaller than formal charges.", "by_the_cell's_charge": {"+1": {"guest": 3.45, "atom_that_it_replaces": 2.66, "nearest_neighbours": [{"element": "F", "count": 6, "mean_charge": -0.88, "in_the_perfect_crystal": -0.89}]}, "−1": {"guest": 1.83, "atom_that_it_replaces": 2.66, "nearest_neighbours": [{"element": "F", "count": 6, "mean_charge": -0.89, "in_the_perfect_crystal": -0.89}]}}}, "second_code": {"method": "Our DFT code repeated the stable states in r²SCAN as single points on VASP's structures and spins, with its own PAW files and its own energies of the elements. It then searched each for a lower electronic state, with the spin free and the atoms held. The structures, the band edges, any change in a larger supercell and any hydrogen-like estimate are taken from the first calculation, so those aren't checked.", "levels_above_valence_band": {"(+1/−1)": {"VASP_eV": 8.8, "dft_eV": 8.83, "difference_as_percent_of_the_gap": 0.3}}, "formation_energy_from_the_elements_in_mid_gap": {"VASP_eV": 2.68, "dft_eV": 2.48, "difference_as_percent": -7.7}, "search_by_charge": {"+1": "It found no state more than 0.05 eV lower.", "−1": "It found no state more than 0.05 eV lower."}}, "g0w0": {"method": "Our DFT code ran G₀W₀ from r²SCAN, without spin–orbit coupling, on the host's own cell, with a k-mesh of 3×3×3, and on the defect's closed shells, with the supercell's 64 sites and one k-point. A closed shell's quasiparticle gives the level with the atoms held, and our own code corrects that for the cell's size, taking its charge as a point. VASP's energy of the relaxation that follows is added where an electron leaves, and subtracted where one arrives. A level that takes several electrons at once is the mean of its steps. These levels weren't converged in the cell's size or checked against measurements, and a d or f level can depend strongly on the functional from which G₀W₀ starts.", "host's_gap_eV": 13.68, "levels": {"(+1/−1)": {"r²SCAN's_level_as_percent_of_HSE06's_gap": 84, "G₀W₀'s_level_above_its_valence_band_eV": 10.91, "as_percent_of_its_gap": 80, "steps": [{"from_charge": 1, "to_charge": 0, "G₀W₀'s_level_with_the_atoms_held_eV": 13.26, "r²SCAN's_relaxation_energy_eV": 1.32, "change_in_a_larger_supercell_eV": 0.01}, {"from_charge": -1, "to_charge": 0, "G₀W₀'s_level_with_the_atoms_held_eV": 7.38, "r²SCAN's_relaxation_energy_eV": 2.65, "change_in_a_larger_supercell_eV": -0.17}]}}}}, "HSE06": {"method": {"name": "HSE06 supercell at one k-point, with the atoms relaxed from where r²SCAN left them after a search in PBEsol, and corrected for its size, with r²SCAN's changes of energy in a larger supercell of 152 atoms", "program": "Our DFT code, after the semilocal runs in VASP 6.6.1, with our own scripts for the search, the relaxations and the size correction", "known_error": "As it's run here, 19 levels of single donors were 0.10 eV from measured ones on average, or 32% of their mean depth. It gave no value for 1 more, which may be the harder ones. The tests of the method as it's run here weren't blind: the calculation, and our rules for which values count, were refined after results on those cases had been seen, though nothing was fitted to them. With an earlier build of VASP, no larger supercell and the atoms held, a blind test missed our pass mark on 20 donors, whose depths were 0.13 eV from measured ones on average (59% of the mean depth)."}, "values": {"host_band_gap_eV": 10.54, "stable_charges": [1, -1], "transition_levels": [{"charges": "+1/-1", "above_valence_band_eV": 8.75, "below_conduction_band_eV": 1.79}]}}, "DD-RSH-CAM": {"method": {"name": "DD-RSH-CAM supercell at one k-point, with the atoms relaxed from where r²SCAN left them after a search in PBEsol, and corrected for its size, with r²SCAN's changes of energy in a larger supercell of 152 atoms", "program": "Our DFT code, after the semilocal runs in VASP 6.6.1, with our own scripts for the search, the relaxations and the size correction", "known_error": "As it's run here, 20 levels of single donors were 0.15 eV from measured ones on average, or 50% of their mean depth, and mostly too deep. The tests of the method as it's run here weren't blind: the calculation, and our rules for which values count, were refined after results on those cases had been seen, though nothing was fitted to them. With an earlier build of VASP, no larger supercell and the atoms held, a blind test missed our pass mark on 17 donors, whose depths were 0.19 eV from measured ones on average (79% of the mean depth)."}, "values": {"host_band_gap_eV": 15.53, "stable_charges": [1, -1], "transition_levels": [{"charges": "+1/-1", "above_valence_band_eV": 12.59, "below_conduction_band_eV": 2.94}]}}}, "agreement": "The functionals r²SCAN, HSE06 and DD-RSH-CAM agree that this defect can turn positive (a donor level) or negative (an acceptor level), and that it is stable at a charge of +1 and −1. A level counts here however deep it is, and needn't dope the crystal. The one level that can be compared is (+1/−1): r²SCAN, HSE06 and DD-RSH-CAM put it 84%, 83% and 81% of the way up their gaps, and differ by 3% of the gap. These results aren't independent: the hybrids start from r²SCAN's structures and spins, or from each other's, and try no other charge, and r²SCAN takes HSE06's band edges.", "formation_energy_from_the_elements_in_mid_gap": {"about": "The guest comes from its element at 0 K, and any atom that it replaces returns to its own, so no compound limits their chemical potentials. The Fermi level is in the middle of HSE06's gap, and each method has its own lowest charge there. The elements have r²SCAN's structures and magnetic orders in each method, but for weak moments and moves worth under 0.05 eV, and any change that r²SCAN found in a larger supercell is added in each. Unless it's noted otherwise, the r²SCAN and rev-vdW-DF2 values are VASP's, shifted by our DFT code's difference from it on single points in r²SCAN. The HSE06 value comes from the same code and supercells as its levels, with no dispersion forces. The rev-vdW-DF2 value comes from single points in VASP on r²SCAN's structures and spins, at each charge within 0.5 eV of the lowest in r²SCAN. HSE06's and rev-vdW-DF2's formation energies haven't been checked against measurements. The shift of VASP's values is 0.21 eV downwards.", "r²SCAN": {"program": "VASP, shifted towards our DFT code", "charge": 1, "energy_eV": 2.48}, "HSE06": {"program": "our DFT code", "charge": 1, "energy_eV": 2.36, "by_charge_with_fermi_level_at_valence_band_top_eV": {"+1": -2.91, "−1": 14.6}}, "rev-vdW-DF2": {"program": "VASP, shifted towards our DFT code", "charge": 1, "energy_eV": 2.4}, "agreement": {"on_the_sign": "they agree", "spread_eV": 0.12, "spread_as_percent_of_the_mean_size": 5}}, "explaining_quantities": {"about": "These are for the first supercell, and the charges that came out stable, except those whose energy is only an estimate. Each functional relaxes from the last one's structure, and stops once it's predicted to gain under 8 meV more (16 in r²SCAN, after its first step), so distances may be a few hundredths of an Å off its own minimum, or still the last one's. One k-point can split bonds that should be equal, by as much as 6% for a soft centre in a narrow gap, and so a splitting of that size doesn't show a real distortion. A guest's move off its site may be false too. Orbitals are Kohn–Sham ones at the supercell's one k-point, which misses the band edges, and count from that functional's own valence-band top with no correction for the cell's charge, so they aren't transition levels. The nearest atoms needn't all be bonded.", "host_band_edges_on_r²SCAN's_structure_with_the_mean_potentials_aligned": {"r²SCAN": {"valence_band_top_eV": 0.0, "conduction_band_bottom_eV": 9.08}, "HSE06": {"valence_band_top_eV": -1.18, "conduction_band_bottom_eV": 9.34}}, "host_static_permittivity_in_r²SCAN_principal_values": [4.7, 4.7, 5.0], "r²SCAN": {"moments_and_shares": "within VASP's atomic spheres", "nearest_atoms_of_the_replaced_atom_Å": {"F": [1.8, 1.8, 1.8, 1.8, 1.8, 1.8]}, "by_charge": {"+1": {"nearest_atoms_Å": {"F": [1.7, 1.7, 1.7, 1.7, 1.7, 1.7]}, "guest_off_its_site_Å": 0.0, "largest_move_of_a_host_atom_Å": 0.11, "the_cell's_moment_μB": 0, "highest_filled_orbital": {"eV": -0.06, "percent_on_the_guest": 0}, "lowest_empty_orbital": {"eV": 9.36, "percent_on_the_guest": 15}}, "-1": {"nearest_atoms_Å": {"F": [1.95, 1.97, 1.97, 2.18, 2.19, 2.24]}, "guest_off_its_site_Å": 0.1, "largest_move_of_a_host_atom_Å": 0.62, "the_cell's_moment_μB": 0, "highest_filled_orbital": {"eV": 5.54, "percent_on_the_guest": 48}, "lowest_empty_orbital": {"eV": 9.92, "percent_on_the_guest": 6}}}}, "HSE06": {"moments_and_shares": "Hirshfeld's and Voronoi's, in our DFT code", "nearest_atoms_of_the_replaced_atom_Å": {"F": [1.8, 1.8, 1.8, 1.8, 1.8, 1.8]}, "by_charge": {"+1": {"nearest_atoms_Å": {"F": [1.69, 1.69, 1.69, 1.69, 1.69, 1.69]}, "guest_off_its_site_Å": 0.0, "largest_move_of_a_host_atom_Å": 0.11, "the_cell's_moment_μB": 0, "highest_filled_orbital": {"eV": -0.05, "percent_on_the_guest": 0}, "lowest_empty_orbital": {"eV": 10.89, "percent_on_the_guest": 5}}, "-1": {"nearest_atoms_Å": {"F": [1.93, 1.95, 1.95, 2.16, 2.17, 2.21]}, "guest_off_its_site_Å": 0.07, "largest_move_of_a_host_atom_Å": 0.58, "the_cell's_moment_μB": 0, "highest_filled_orbital": {"eV": 6.24, "percent_on_the_guest": 49}, "lowest_empty_orbital": {"eV": 11.37, "percent_on_the_guest": 3}}}}, "DD-RSH-CAM": {"moments_and_shares": "Hirshfeld's and Voronoi's, in our DFT code", "nearest_atoms_of_the_replaced_atom_Å": {"F": [1.77, 1.77, 1.77, 1.77, 1.77, 1.77]}, "by_charge": {"+1": {"nearest_atoms_Å": {"F": [1.66, 1.66, 1.66, 1.66, 1.66, 1.66]}, "guest_off_its_site_Å": 0.0, "largest_move_of_a_host_atom_Å": 0.12, "the_cell's_moment_μB": 0, "highest_filled_orbital": {"eV": -0.09, "percent_on_the_guest": 0}, "lowest_empty_orbital": {"eV": 15.94, "percent_on_the_guest": 2}}, "-1": {"nearest_atoms_Å": {"F": [1.85, 1.87, 1.87, 2.24, 2.25, 2.3]}, "guest_off_its_site_Å": 0.04, "largest_move_of_a_host_atom_Å": 0.7, "the_cell's_moment_μB": 0, "highest_filled_orbital": {"eV": 7.91, "percent_on_the_guest": 55}, "lowest_empty_orbital": {"eV": 16.4, "percent_on_the_guest": 2}}}}}, "structure": {"host": {"relaxed_in": "r²SCAN", "relaxed_by": "our DFT code", "cell": {"a": 4.884, "c": 12.484}, "sites": [["Al", "6b", 0, 0, 0], ["F", "18e", 0.4135, 0, 0.25]], "starting_structure": "a measured one from the Crystallography Open Database"}, "defect_in_r²SCAN": {"supercell_vectors_Å": [[-4.884, -8.459, 0.0], [-9.768, 0.0, 0.0], [-4.884, -2.82, -8.323]], "the_16_nearest_atoms_from_the_guest_by_charge_Å": {"+1": [["F", 0.39, 1.33, 0.98], ["F", -1.35, -0.32, 0.98], ["F", -0.95, 1.01, -0.98], ["F", 0.96, -1.0, 0.98], ["F", -0.39, -1.33, -0.98], ["F", 1.35, 0.32, -0.98], ["Al", 0.01, -2.84, -2.1], ["Al", 2.45, 1.44, -2.1], ["Al", 2.47, -1.41, 2.1], ["Al", -2.46, -1.44, 2.1], ["Al", -2.47, 1.41, -2.1], ["Al", -0.02, 2.85, 2.1], ["F", 2.02, 2.8, -1.03], ["F", -2.02, -2.8, 1.03], ["F", 1.41, -3.15, -1.03], ["F", -3.44, 0.35, -1.03]], "-1": [["F", 1.5, 0.27, -1.22], ["F", -0.97, 1.18, -1.25], ["F", -0.52, -1.44, -1.25], ["F", 0.84, 1.77, 0.95], ["F", 1.12, -1.62, 0.95], ["F", -2.0, -0.11, 0.99], ["F", -2.01, -2.73, 0.9], ["Al", 0.06, 2.89, 1.99], ["Al", -2.54, -1.38, 1.99], ["Al", 2.48, -1.5, 1.99], ["F", -1.37, 3.11, 0.91], ["F", 3.38, -0.36, 0.91], ["Al", 2.43, 1.42, -2.18], ["Al", -2.45, 1.39, -2.18], ["Al", 0.01, -2.82, -2.18], ["F", -1.01, -1.73, 2.97]]}}}, "notes": {"on all the methods": ["Charges from +1 to −1 were calculated, in a supercell of 64 atoms whose images lie 9.8 Å apart. There, at one mean-value k-point, away from Γ, VASP relaxed 31 defect structures with PBEsol, and then, with r²SCAN, the best at each charge that the defect held. A relaxation stops, often at its first step in the second functional, once it is predicted to gain under 4 meV more in the first or 8 meV in the second (16 after its first step), and that gain is counted. One that runs out of steps may have up to 50 meV left. The size correction (after Kumagai and Oba) uses a static permittivity of 4.7 to 5.0 by axis. Of the structures in PBEsol, 16 began from random distortions, at charges of +1 and −1. Where PBEsol left other forms near the best there, the lowest few were relaxed in r²SCAN too. Last, three in PBEsol began from the best structure of a nearby charge. That stage found no clearly lower state that is counted.", "Only the nearest neighbours are listed, so longer bonds may be left out.", "Every value leaves out spin–orbit coupling, which in r²SCAN hardly changes the host's gap.", "The host was relaxed with its symmetry kept. On a coarser k-mesh that both codes took, VASP's gap with the supercell's PAW files differs from our DFT code's in HSE06 by −0.041 eV (−0.4%), and in DD-RSH-CAM by −0.172 eV (−1.1%). The conduction-band bottom is set by our DFT code's gap, so depths below it from VASP's cells would change by as much against VASP's own.", "DD-RSH-CAM's share of exact exchange comes from the electronic permittivity in r²SCAN, and wasn't made self-consistent. Fitted to the screening in the random-phase approximation on r²SCAN's bands, its inverse range is 1.55 Å⁻¹.", "The search can still miss a lower structure. In 91 settled defects of a random sample, twelve further random starting structures at each charge that they held lowered the least energy at some Fermi level by over 0.1 eV in 11, in r²SCAN's first supercell. The median of those falls was 0.4 eV (17% of the gap), and the largest 1.9 eV. Counting unstable charges too, 27 of 424 states fell by over 0.1 eV. This record's values include no such further random structures.", "To scale any error here, 0.1 eV is 0.95% of this crystal's gap in HSE06. The tests and other runs of ours that the methods' notes cite mostly used earlier builds of the programs."], "on r²SCAN": ["Aligned by the mean electrostatic potential, HSE06's valence-band top lies 1.18 eV below r²SCAN's, and its conduction-band bottom 0.26 eV above r²SCAN's, whose gap is 9.08 eV with the supercell's settings. Unless it is said below, a deep level stays put while those edges move, so its depth changes by that edge's shift.", "With r²SCAN, VASP also relaxed the states that are stable or nearly so in a larger supercell, of 152 atoms whose images lie 12.5 Å apart, and corrected them likewise. That changed their energies by −0.02 eV at +1, −0.01 eV at 0 and −0.18 eV at −1. The results include those changes, while the structures are the first cell's. Any other charge takes the change of the nearest one that was repeated. Counting from the valence-band top, the first cell alone gave (+1/−1) at 8.88 eV.", "The level (+1/−1) takes more than one electron at once (negative U), and there the charge 0 lies 0.60 eV higher.", "At a charge of +1, it has 6 F at 1.70 Å, where Al had 6 F at 1.80 Å. At a charge of −1, it has 6 F at 1.95 to 2.24 Å, where Al had 6 F at 1.80 Å.", "F₂ is taken as no richer than at 1000 K and 1 bar, and all else is at 0 K. With the Fermi level less than 5.58 eV above the valence-band top its energy is below zero, so it would form until it had pushed the Fermi level back.", "HSE06 often makes so wide a gap too narrow, by a few tenths of an eV or, in the widest, by over 2 eV, so levels may lie further from one edge or both than is given, and one just inside the true gap may be missed. The edges' error also passes into the formation energies of charged states, and of those with a shallow or localised carrier.", "The chemical potentials rest on energies at 0 K in r²SCAN, by our DFT code, of the elements, the host and any competing phases, each relaxed within its symmetry and searched for lower magnetic states in small cells. Those phases were picked from lists of known and predicted crystals by earlier calculations and learned potentials' estimates, so one may have been missed. Unmeasured cells that seem to be only the host with a little of the guest weren't counted.", "The potentials depend on a compound that is made of molecules, and is counted as a solid at 0 K. If it's a gas in a real growth, the defect's cost could differ by an eV or more."], "on HSE06": ["Our DFT code then relaxed the perfect cell and three of the defect's structures in HSE06, on the same lattice. The perfect cell's atoms moved by up to 0.01 Å, which gained 0.02 eV, and the defect's structures were given the same moves beforehand. The valence-band top and the gap of 10.54 eV are HSE06's by our DFT code for the crystal's own cell, whose atoms were relaxed likewise, but on a k-mesh and with its symmetry kept. That widened the gap by 0.03 eV.", "At each structure's end our DFT code searched for a lower electronic state, with the net spin free. The atoms were held in that search, so it can miss a state that is lower only once they have moved. For the states that count it found none more than 0.03 eV lower.", "With r²SCAN, VASP also relaxed the states that are stable or nearly so in a larger supercell, of 152 atoms whose images lie 12.5 Å apart, and corrected them likewise. That changed their energies by −0.02 eV at +1, −0.01 eV at 0 and −0.18 eV at −1. HSE06 wasn't run in that cell, and its energies at those charges are given the same changes. Any other charge takes the change of the nearest one that was repeated.", "As the Fermi level rises through the gap, the defect's charge goes from +1 to −1. (+1/−1) lies 8.75 eV above the valence-band top and 1.79 eV below the conduction-band bottom. It takes more than one electron at once (negative U), and there the charge 0 lies 0.76 eV higher.", "Counting from the valence-band top, the study from r²SCAN's energies, in HSE06's gap of 10.52 eV on r²SCAN's structure, has (+1/−1) at 8.80 eV.", "At a charge of +1, it has 6 F at 1.69 Å, where Al had 6 F at 1.80 Å. At a charge of −1, it has 6 F at 1.93 to 2.21 Å, where Al had 6 F at 1.80 Å.", "The defect's own relaxation in HSE06 gained 0.00 eV at +1, 0.01 eV at 0 and 0.02 eV at −1.", "HSE06 often makes so wide a gap too narrow, by a few tenths of an eV or, in the widest, by over 2 eV, so levels may lie further from one edge or both than is given, and one just inside the true gap may be missed."], "on DD-RSH-CAM": ["Our DFT code then relaxed the perfect cell and three of the defect's structures in DD-RSH-CAM, on the same lattice. The perfect cell's atoms moved by up to 0.14 Å, which gained 0.98 eV, and the defect's structures were given the same moves beforehand. The valence-band top and the gap of 15.53 eV are DD-RSH-CAM's by our DFT code for the crystal's own cell, whose atoms were relaxed likewise, but on a k-mesh and with its symmetry kept. That widened the gap by 0.12 eV. DD-RSH-CAM's share of exact exchange falls from 100% at short range to 51% at long range, which is the inverse of the crystal's electronic permittivity, and is half way between at 0.3 Å.", "At each structure's end our DFT code searched for a lower electronic state, with the net spin free. The atoms were held in that search, so it can miss a state that is lower only once they have moved. For the states that count it found none more than 0.03 eV lower.", "With r²SCAN, VASP also relaxed the states that are stable or nearly so in a larger supercell, of 152 atoms whose images lie 12.5 Å apart, and corrected them likewise. That changed their energies by −0.02 eV at +1, −0.01 eV at 0 and −0.18 eV at −1. DD-RSH-CAM wasn't run in that cell, and its energies at those charges are given the same changes. Any other charge takes the change of the nearest one that was repeated.", "As the Fermi level rises through the gap, the defect's charge goes from +1 to −1. (+1/−1) lies 12.59 eV above the valence-band top and 2.94 eV below the conduction-band bottom. It takes more than one electron at once (negative U), and there the charge 0 lies 1.08 eV higher.", "Counting from the valence-band top, the study from r²SCAN's energies, in HSE06's gap of 10.5 eV, has (+1/−1) at 8.80 eV. That puts (+1/−1) 1.72 eV below HSE06's conduction-band bottom.", "At a charge of +1, it has 6 F at 1.66 Å, where Al had 6 F at 1.77 Å. At a charge of −1, it has 5 F at 1.85 to 2.25 Å, where Al had 6 F at 1.77 Å (of which 1 F is now 2.30 Å away), and 3 F atoms have moved 0.6 to 0.7 Å away from the defect's site.", "The defect's own relaxation in DD-RSH-CAM gained 0.01 eV at +1, 0.01 eV at 0 and 0.21 eV at −1.", "In our tests on seven alkali halides, DD-RSH-CAM's gap was within 0.45 eV of the measured one in five, and 0.8 and 1.3 eV too wide in the two fluorides. So this gap may be too wide, and levels may lie nearer one edge or both than is given."]}, "run_times": ["HSE06 single point, with a search for lower states, in our DFT code (64 atoms): 109 s on 8 vCPUs (AMD EPYC).", "HSE06 relaxation, with a search for lower states, in our DFT code, 4 runs (64 atoms): 71 to 180 s each on 8 vCPUs (AMD EPYC).", "HSE06 band edges of the host in our DFT code (8 atoms): 6 s on 16 vCPUs (AMD EPYC).", "HSE06 relaxation of the host's own cell in our DFT code (8 atoms): 19 s on 8 vCPUs (AMD EPYC).", "HSE06 band edges of the host in our DFT code (8 atoms): 10 s on 8 vCPUs (AMD EPYC).", "DD-RSH-CAM single point, with a search for lower states, in our DFT code (64 atoms): 190 s on 8 vCPUs (AMD EPYC).", "DD-RSH-CAM relaxation, with a search for lower states, in our DFT code, 4 runs (64 atoms): 182 to 352 s each on 8 vCPUs (AMD EPYC, Intel Xeon).", "DD-RSH-CAM band edges of the host in our DFT code (8 atoms): 11 s on 16 vCPUs (AMD EPYC).", "DD-RSH-CAM relaxation of the host's own cell in our DFT code (8 atoms): 32 s on 8 vCPUs (AMD EPYC).", "DD-RSH-CAM band edges of the host in our DFT code (8 atoms): 18 s on 8 vCPUs (AMD EPYC).", "HSE06 single point of a reference in our DFT code, 2 runs (1 to 2 atoms): 11 s each on 8 vCPUs (AMD EPYC).", "r²SCAN single point, with a search for lower states, in our DFT code, 3 runs (64 atoms): 21 to 31 s each on 8 vCPUs (AMD EPYC, Intel Xeon).", "r²SCAN single point of a reference in our DFT code, 2 runs (1 to 2 atoms): 2 to 3 s each on 8 vCPUs (AMD EPYC).", "G₀W₀ of the host in our DFT code (8 atoms): 5 s on 16 vCPUs (AMD EPYC).", "G₀W₀ of a doped supercell in our DFT code, 2 runs (64 atoms): 47 to 76 s each on 16 vCPUs (AMD EPYC, Intel Xeon)."]}